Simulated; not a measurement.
{"material": "amorphous As₂₆Ge₂₁Te₄₃Se₁₀", "nominal_atomic_percent": {"As": 26.0, "Ge": 21.0, "Se": 10.0, "Te": 43.0}, "how_its_cells_were_made": "A learned potential (a NEP) cooled 6 melts of about 100 atoms (starting temperature 1200 K) at 0.7 K/ps, under 0.3 GPa, and another, PET-MAD, annealed them. VASP, in r²SCAN+rVV10 without spin, then relaxed each glass's atoms and volume at 0 K. The melts were cooled under a load, which was chosen to bring six trial glasses near their measured densities. So fast a quench leaves more disorder than a real glass has, and the composition may really crystallise or unmix.", "cell": "Number 4 of 6. One cell's values scatter about the glass's.", "atoms_in_the_cell": {"As": 26, "Ge": 21, "Se": 10, "Te": 43}, "structure": {"method": "A learned potential's quench, last relaxed in r²SCAN+rVV10 by our DFT code.", "cubic_cell_side_angstrom": 14.599, "positions_angstrom": {"As": [[11.41, 1.42, 4.31], [0.53, 10.03, 3.99], [12.79, 9.05, 12.53], [1.59, 13.7, 13.75], [4.19, 7.94, 2.04], [1.71, 1.24, 8.38], [12.95, 6.78, 13.52], [0.46, 13.72, 8.34], [2.0, 14.44, 11.46], [2.28, 6.71, 3.29], [13.07, 4.34, 2.3], [10.09, 12.0, 8.11], [9.55, 9.53, 7.87], [14.25, 2.56, 8.3], [3.84, 1.8, 2.86], [5.06, 4.23, 8.11], [13.57, 1.22, 3.09], [5.86, 0.28, 2.65], [11.43, 1.56, 0.33], [10.31, 9.1, 12.87], [0.45, 7.86, 2.11], [10.7, 8.53, 0.72], [7.6, 1.83, 3.45], [12.31, 11.74, 6.99], [14.3, 13.92, 10.69], [3.97, 13.31, 14.39]], "Ge": [[14.41, 13.89, 4.47], [14.37, 10.92, 9.39], [13.96, 3.2, 12.59], [3.05, 12.3, 10.83], [2.37, 10.95, 2.56], [3.42, 2.57, 0.4], [8.35, 5.47, 8.87], [9.49, 0.16, 3.28], [6.21, 0.6, 6.76], [9.08, 0.96, 14.54], [8.93, 8.36, 4.02], [4.64, 2.48, 6.37], [5.26, 4.91, 11.96], [11.3, 11.84, 4.72], [13.49, 6.15, 5.99], [10.72, 14.31, 11.45], [7.05, 6.52, 0.25], [6.74, 7.41, 9.22], [2.29, 5.83, 9.81], [13.65, 1.7, 10.58], [1.07, 11.29, 13.59]], "Se": [[9.18, 13.59, 1.24], [10.01, 6.81, 12.21], [11.17, 9.65, 3.84], [2.81, 10.27, 0.28], [1.77, 8.2, 5.09], [1.56, 10.4, 11.36], [11.33, 1.53, 10.04], [0.54, 4.76, 8.25], [12.8, 12.68, 3.1], [9.16, 12.91, 4.79]], "Te": [[4.65, 10.09, 3.46], [8.62, 1.54, 6.9], [12.91, 8.66, 9.43], [7.57, 2.82, 0.99], [5.56, 13.51, 4.88], [9.65, 6.18, 1.02], [12.62, 8.67, 6.63], [11.29, 4.66, 6.86], [7.91, 9.6, 9.94], [5.09, 12.03, 12.37], [10.66, 3.69, 3.22], [12.85, 14.38, 7.01], [13.41, 10.48, 0.02], [7.87, 2.87, 9.4], [0.8, 6.74, 14.42], [4.94, 7.41, 11.14], [6.35, 6.76, 2.9], [8.71, 10.02, 1.7], [2.32, 1.33, 5.89], [3.73, 3.43, 10.3], [6.98, 9.16, 14.32], [11.06, 11.85, 10.55], [4.9, 3.87, 4.14], [12.36, 14.21, 13.46], [4.03, 12.02, 8.45], [7.76, 10.0, 5.94], [12.83, 6.78, 3.27], [5.85, 14.17, 9.13], [7.68, 4.26, 12.12], [2.05, 13.52, 2.72], [0.73, 2.49, 0.23], [8.29, 0.17, 12.21], [0.0, 3.39, 4.2], [3.95, 5.03, 14.23], [3.39, 6.08, 7.2], [1.75, 9.92, 7.87], [1.55, 11.83, 5.79], [10.76, 5.98, 9.74], [14.1, 5.56, 11.45], [4.76, 1.03, 13.38], [11.52, 3.66, 13.43], [8.79, 5.8, 6.28], [5.67, 7.83, 6.81]]}}, "density": {"method": "The volume that VASP's r²SCAN+rVV10 gave after the learned potential's quench.", "known_error": "It was about 4% under the measured density in 32 chalcogenide glasses and films.", "g_per_cm3": 5.2}, "thermal_conductivity": {"method": "Calculated by the harmonic theory of Allen and Feldman, in r²SCAN+rVV10 without spin, by our plane-wave PAW DFT code. That relaxed the cell's atoms again at its volume, to 0.003 eV/Å, and found its force constants by perturbation theory, at 300 eV and Γ. They were interpolated to 4×4×4 wavevectors. The long-ranged forces of the Born charges are left out in this cell, where the filled and empty levels at that k-point, which may be a defect's, lie within 0.5 eV, and the levels there are smeared by 0.05 eV. A mode's diffusivity sums its couplings to the others by the heat flux, and we gave that sum's delta function a Gaussian's standard deviation of 0.33 meV, which is four spacings of the lower half of the modes. The modes have Bose–Einstein statistics, and the structure is frozen at every temperature. Anharmonicity, the long free paths of sound waves, any electrons' heat and a film's interfaces are left out.", "known_error": "It usually reads low, and it failed its check on changes. For about 35 chalcogenide glasses and films at room temperature, it gave a median of about 0.75 of the measured value, and 0.6 to 1.15 for eight in ten. Most bulk selenides read about 0.7, as did Ge₂Sb₂Te₅, the best-measured film, while one laboratory's films and two Te-rich glasses mostly read high. It followed the changes among bulk Ge–Ga–Se glasses, but among like tellurides it did worse than assuming none. Other temperatures are unchecked, and many such glasses soften or crystallise below 600 K.", "at_300_k_w_per_m_k": 0.141, "along_x_y_and_z_at_300_k_w_per_m_k": [0.135, 0.132, 0.158], "by_temperature_w_per_m_k": {"100 K": 0.131, "150 K": 0.137, "200 K": 0.14, "250 K": 0.141, "300 K": 0.141, "400 K": 0.142, "500 K": 0.142, "600 K": 0.143}}, "run_times": ["r²SCAN+rVV10 relaxation, perturbation theory and Allen–Feldman sums in our DFT code (100 atoms): 975 s on 16 vCPUs (AMD EPYC)."]}